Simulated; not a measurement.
{"formula": "KAgMoBr6", "space_group": "C2/c", "property": "a calculation that gave no result", "of": {"calculation": "a fit to the energies of spin orders", "settings": {"transition": "Néel"}}, "method": {"name": "a fit to the energies of spin orders, for the crystal as relaxed in r²SCAN+U+rVV10 (U = 2.7 eV on Mo)", "program": "The DFT code for the ground state"}, "notes": ["The remaining notes are on the crystal's structure and ground state.", "r²SCAN+U+rVV10 can choose the wrong magnetic order, or give one to a crystal that really has none."], "caution": "The crystal's structure or ground state is in some doubt; see the notes after the results.", "structure": {"cell": {"a": 7.112, "b": 11.626, "c": 14.016, "beta": 92.12}, "sites": [["K", "4a", 0, 0, 0], ["Ag", "4e", 0, 0.3239, 0.25], ["Mo", "4e", 0, 0.6598, 0.25], ["Br", "8f", 0.1287, 0.4911, 0.3614], ["Br", "8f", 0.1595, 0.1961, 0.8672], ["Br", "8f", 0.1936, 0.1666, 0.3481]], "relaxed_in": "r²SCAN+U+rVV10 (U = 2.7 eV on Mo)", "starting_structure": "a calculated one from the Alexandria database"}, "ground_state": {"method": "r²SCAN+U+rVV10", "program": "dft", "energy_above_hull_meV_per_atom": 59, "magnetic_order": "antiferromagnetic"}, "notes_on_the_results": {"notes": ["The calculation in r²SCAN+U+rVV10 (U = 2.7 eV on Mo) gave no ordering temperature. The couplings were to be fitted to the energies of collinear orders. 12 runs were made, in cells of up to 72 atoms, of which 6 are left out, for moments that changed their sizes or directions. The k-meshes have 12 to 16 points. That leaves too few to fix the couplings, so there are no values. Spins that turn over or change size with their order don't follow a Heisenberg model.", "The remaining notes are on the crystal's structure and ground state.", "The crystal's relaxation began in space group P-31c with 18 atoms in the primitive cell, and didn't keep that symmetry.", "Against the structure on which the magnetic orders were first compared, the lowest one's relaxation strains the crystal by up to 3.9% and shifts atoms by up to 0.24 Å.", "The gap in r²SCAN+U+rVV10 may be too narrow, but a U on Mo or W can also open a gap in a crystal that is really a metal."]}, "run_times": {"this_calculation": ["r²SCAN+U+rVV10 single point, 12 runs (spin-polarised): from 11 s (36 atoms, 16 k-points) to 2.2 min (72 atoms, 12 k-points) on 16 vCPUs, summing to 11 min."]}}